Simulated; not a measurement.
{"property": "capture of carriers at a defect's level", "host": "α-Al₂O₃", "formula": "Al2O3", "space_group": "R-3c", "defect": "Ru on a site of Al", "symbol": "Ru_Al", "level": "(0/-1)", "series": ["Capture at the levels of Ru_Al in α-Al₂O₃", "Capture at the (0/-1) level of Ru_Al in α-Al₂O₃, alone and with a neighbouring defect", "Capture at the (0/-1) level of defects on a site of Al in α-Al₂O₃", "Capture at the (0/-1) level of Ru on a cation's site, in several hosts"], "method": "Every value is calculated by DFT, and not measured, in our plane-wave PAW DFT code. Each is under its method's name: the screened hybrid HSE06; DD-r²SCAN, which is r²SCAN with a share of 1/ε∞ = 0.322 of unscreened exact exchange; the middle-range hybrid HISS; or plain r²SCAN, whose gap is too narrow. The cell has 190 sites, on r²SCAN's lattice, with one mean-value k-point and smooth cutoffs centred on 510 eV (HSE06 and HISS) and 540 eV (DD-r²SCAN and r²SCAN). Each charge's start came from a search of many sites, shapes and spins in r²SCAN and HSE06. HSE06 relaxed those starts. To find two states that a downhill path joins, one charge's structure is then given the other charge and relaxed. Each method relaxed both states at those spins, and followed each along the line through the minima, with closed shells kept unpolarised. Lower electronic states were searched for at both minima's structures, and not at the other points. The points take a looser SCF tolerance than the default, which moved a test's energy by under 0.2 meV. Where the carrier leaves its orbital on the defect, the difference of the two curves is extended as a straight line. Levels have Kumagai and Oba's correction (Phys. Rev. B 89, 195205), and count from that method's own band edges. The ions beyond the cell are added, as a second vibration that a point charge displaces, to the relaxation energies, Huang–Rhys factors, light, barriers and cross-sections. Cross-sections follow Alkauskas, Yan and Van de Walle (Phys. Rev. B 90, 075202), on each method's anharmonic curves. All take HSE06's electron–phonon coupling with the bands within 26 meV of the edge, uncorrected for the cell's charge, and a point charge's Sommerfeld factor at HSE06's harmonic mean mass. That analysis is by our own code. There is no spin–orbit coupling, dispersion term, vibrational entropy or narrowing of the gap by vibrations.", "lab_check": {"result": "This kind missed most of the marks that were set before it was compared with measurements. Only its levels passed. The figures are HSE06's, mostly for Si, Ge and GaN, and no gate oxide or silicon nitride was checked.", "levels": "Passed in HSE06 and DD-r²SCAN, and missed in the other two. 55 of 57 were found, and missed by 0.13 eV on average (10% of the gap), and by up to 0.67. DD-r²SCAN's missed by 0.13, HISS's by 0.18 and r²SCAN's by 0.28. Differences within a host missed by 0.14 eV, which is 90% of their mean size, though those over 0.2 eV had the right sign in 93% of pairs. The only three in oxides (Ga₂O₃ and ZnO) were all about 0.4 eV too shallow (34 to 71% of their depth). HSE06's gaps of GaN and AlN are 8% too narrow, and the other hybrids' 5 to 16% too wide. Oxides' gaps may be further off.", "relaxation_energies": "Missed. 20 were too large by 0.17 eV on average (53% of the measured mean), as an offset and not a factor, and the other hybrids' were larger still. In GaN about 0.07 eV of that comes from how the measured ones are defined. Changes within a host were good to 28%, and those over 0.1 eV had the right sign in 96% of pairs. Ten phonon energies were 37% too low, largely as they leave out the ions beyond the cell.", "light": "Missed. All 16 energies were too low, by 0.45 eV on average (17%; DD-r²SCAN's missed by 12% and HISS's by 11%) and by up to 1.3 in ZnO, though changes over 0.2 eV within a host all had the right sign. Ten widths in GaN were within 11% on average, but their order was unreliable.", "cross_sections": "Missed badly. 30 of 44 got a value. The 16 that release under three times their relaxation energy were off by a median factor of 10, and by up to 10⁵. The other 14 were off by a median factor of about 6,000, and by up to 10¹⁰ or more, nearly all too low, as were all 7 at attractive centres.", "barriers": "Missed. The cross-sections' own had a value for only 11, which missed by 0.02 eV on average, or as much as their size. Of the 16 classical barriers on the curves, 8 were under 0.1 eV, and the rest were 0.12 to 2.3 eV. So a high barrier or a small cross-section here doesn't show that the real capture is slow."}, "known_error": "A random sample, of 69 levels of 25 defects, was repeated in HSE06 in a cell about twice as large, at one k-point. In gaps over 2 eV the levels moved by 0.3% of the gap on average, the relaxation energies by 1.5% of their mean and the barriers by 5% of theirs. In narrower gaps those were 1.3%, 7% and 27%, the last mostly in a few cases. Cross-sections typically moved under twofold, but at worst by over 10⁵ (in Ge). By the later, fuller set of those repeats, about one in nine distances between the minima, and one in seven Huang–Rhys factors, moved by 10% or more. Searching 26 crossings in all coordinates changed their barriers by about 20% of their mean, and lowered 5 by over 0.1 eV. In a small cell, VASP's HSE06 repeated 172 sums of the two relaxation energies to 0.3% of their mean in the wider gaps, and to 0.5% in the narrower. In one more it ended in another electronic state, and was 55% higher. A barrier that rests on an extended curve is rough. Searching 47 defects again, with three times the random moves, found a state that was over 0.1 eV lower at 5 of their 154 stable charges (3%), all in oxides.", "definitions": "Q is the mass-weighted distance along the straight line from the higher charge's minimum (x = 0) to the lower's (x = 1). A charge's relaxation energy is its energy at the other's structure above its own minimum. Its phonon energy is from the cell's curvature along Q about that minimum, and its Huang–Rhys factor counts the phonons in its relaxation. A barrier on the curves is the least classical energy at which the two states meet, with the carrier at its band's edge. Tunnelling or a crossing off the line can make a real activation energy far lower, and a repulsive centre's field adds to it. Marcus's is (released − λ)²/4λ, for the mean relaxation energy λ, where the two are within twofold. A capture is inverted if it releases more than the final charge's relaxation energy. Light's energies are vertical ones, between the level and that band's edge. They're given where they lie in the gap and both charges keep the carrier on the defect, and don't show that it glows. A width is at half height, for a Gaussian. It takes one vibration along the line for all those in the cell, and so is narrower than they would give wherever soft and stiff ones both take part. A cross-section is for direct capture by many phonons alone, into one final structure, and is the coefficient over √(3kT/m), with the density-of-states mass. It leaves out capture through excited or hydrogen-like states, other vibrations, Auger capture and light, so a real one can be far larger. The carrier is taken to be in its band, though many oxides trap holes by themselves. A host's atom between the sites, with an empty site beside it, has sometimes just swung aside by about 1 Å, with its bonds whole. A small v is a vacancy.", "band_gap_eV": {"HSE06": 8.11, "DD-r²SCAN": 10.15, "HISS": 9.45, "r²SCAN": 7.15}, "level_above_valence_band_eV": {"HSE06": 4.36, "DD-r²SCAN": 5.37, "HISS": 4.93, "r²SCAN": 3.68}, "distance_between_the_minima_u½Å": {"HSE06": 1.02, "DD-r²SCAN": 1.02, "HISS": 1.01, "r²SCAN": 1.03}, "longest_move_of_an_atom_Å": {"HSE06": 0.07, "DD-r²SCAN": 0.07, "HISS": 0.07, "r²SCAN": 0.07}, "part_of_each_relaxation_energy_from_ions_beyond_the_cell_eV": 0.39, "states": [{"charge": 0, "net_spin_μB": 1, "structure_in_HSE06": "One Ru lies on a 6-fold site of Al, with 6 O at 2.00 to 2.03 Å.", "relaxation_energy_eV": {"HSE06": 1.09, "DD-r²SCAN": 1.14, "HISS": 1.15, "r²SCAN": 1.06}, "phonon_energy_meV": {"HSE06": 75, "DD-r²SCAN": 78, "HISS": 79, "r²SCAN": 73}, "Huang_Rhys_factor": {"HSE06": 13.0, "DD-r²SCAN": 13.0, "HISS": 13.0, "r²SCAN": 13.0}}, {"charge": -1, "net_spin_μB": 0, "structure_in_HSE06": "One Ru lies on a 6-fold site of Al, with 6 O at 2.07 Å and 1 Al at 2.56 Å.", "relaxation_energy_eV": {"HSE06": 1.07, "DD-r²SCAN": 1.12, "HISS": 1.13, "r²SCAN": 1.04}, "phonon_energy_meV": {"HSE06": 73, "DD-r²SCAN": 76, "HISS": 77, "r²SCAN": 71}, "Huang_Rhys_factor": {"HSE06": 13.0, "DD-r²SCAN": 13.0, "HISS": 13.0, "r²SCAN": 13.0}}], "electron_capture": {"reaction": "Ru_Al(0) + e⁻ → Ru_Al(-1)", "centre": "neutral", "energy_released_eV": {"HSE06": 3.76, "DD-r²SCAN": 4.78, "HISS": 4.52, "r²SCAN": 3.47}, "barrier_on_the_curves_eV": {"DD-r²SCAN": "over 2.5", "HISS": "over 2.5"}, "Marcus's_barrier_eV": {"HSE06": 1.66, "DD-r²SCAN": "over 2.5", "HISS": "over 2.5", "r²SCAN": 1.4}, "emitted_light_eV": {"HSE06": 2.69, "DD-r²SCAN": 3.65, "HISS": 3.39, "r²SCAN": 2.43}, "its_width_at_0_K_eV": {"HSE06": 0.71, "DD-r²SCAN": 0.73, "HISS": 0.74, "r²SCAN": 0.7}, "absorbed_light_that_frees_the_carrier_eV": {"HSE06": 4.85, "DD-r²SCAN": 5.92, "HISS": 5.66, "r²SCAN": 4.53}, "doubts_on_the_cross_section": "In HSE06 the capture releases over three times its relaxation energy, where one vibration gives far too little, and other routes usually take over.", "direct_multiphonon_cross_section_at_300_K_cm²": {"HSE06": "under 1e-24", "DD-r²SCAN": "under 1e-24", "HISS": "under 1e-24", "r²SCAN": "under 1e-24"}, "in_HSE06": {"coupling_eV_per_u½Å": 0.011, "coupling_taken_at": "Ru_Al(-1)", "Sommerfeld_factor_at_300_K": 1.0}}, "hole_capture": {"reaction": "Ru_Al(-1) + h⁺ → Ru_Al(0)", "centre": "attractive", "energy_released_eV": {"HSE06": 4.36, "DD-r²SCAN": 5.37, "HISS": 4.93, "r²SCAN": 3.68}, "barrier_rests_on_an_extended_curve_in": "HSE06, DD-r²SCAN, HISS and r²SCAN", "barrier_on_the_curves_eV": {"DD-r²SCAN": "over 2.5", "HISS": "over 2.5"}, "Marcus's_barrier_eV": {"HSE06": 2.48, "DD-r²SCAN": "over 2.5", "HISS": "over 2.5", "r²SCAN": 1.65}, "emitted_light_eV": {"HSE06": 3.26, "DD-r²SCAN": 4.23, "HISS": 3.78, "r²SCAN": 2.62}, "its_width_at_0_K_eV": {"HSE06": 0.73, "DD-r²SCAN": 0.75, "HISS": 0.75, "r²SCAN": 0.71}, "absorbed_light_that_frees_the_carrier_eV": {"HSE06": 5.43, "DD-r²SCAN": 6.49, "HISS": 6.06, "r²SCAN": 4.72}, "doubts_on_the_cross_section": "In HSE06 the capture releases over three times its relaxation energy, where one vibration gives far too little, and other routes usually take over. An attractive centre often captures much faster through its hydrogen-like states.", "direct_multiphonon_cross_section_at_300_K_cm²": {"HSE06": "under 1e-24", "DD-r²SCAN": "under 1e-24", "HISS": "under 1e-24", "r²SCAN": 2.8e-23}, "in_HSE06": {"coupling_eV_per_u½Å": 0.03, "coupling_taken_at": "Ru_Al(0)", "Sommerfeld_factor_at_300_K": 15.0}}, "agreement_between_methods": {"the_level_lies": {"in the gap's upper half": "HSE06, DD-r²SCAN, HISS and r²SCAN"}, "the_lower_barrier_on_the_curves_is": {"the electron's": "HSE06 and r²SCAN", "neither, within 0.05 eV or both too high": "DD-r²SCAN and HISS"}, "the_electron's_capture_is": {"inverted": "HSE06, DD-r²SCAN, HISS and r²SCAN"}, "the_hole's_capture_is": {"inverted": "HSE06, DD-r²SCAN, HISS and r²SCAN"}, "range_of_λ_among_the_hybrids_as_percent_of_its_mean": 5}, "atoms_in_HSE06": {"orbital_that_takes_the_carrier": "By Löwdin's projections at x = 0.5 and one k-point, which can make like atoms differ, it has 84% on Ru1 (mostly d), and 0% on the half of the atoms that is furthest from the defect.", "bonds_and_near_distances_that_change_most_Å_from_0_to_-1": ["Ru1–O1 2.004 → 2.068", "O2–Ru1 2.004 → 2.068", "O3–Ru1 2.004 → 2.068", "Al2–O1 1.908 → 1.864", "Al4–O2 1.908 → 1.864", "Al3–O3 1.908 → 1.864"], "columns": "atom | place at x = 0, in Å from the defect's middle | move to x = 1, in Å | moments at x = 0 and 1, in μB | Bader charges likewise", "nearest_atoms": ["Ru1 | 0.00 0.00 0.00 | 0.00 0.00 -0.04 | 0.81 0.00 | 1.56 1.06", "O1 | 1.77 -0.12 0.93 | 0.04 -0.01 0.02 | 0.03 0.00 | -1.56 -1.61", "O2 | -0.98 -1.48 0.93 | -0.03 -0.03 0.02 | 0.03 0.00 | -1.56 -1.61", "O3 | -0.79 1.59 0.93 | -0.01 0.04 0.02 | 0.03 0.00 | -1.56 -1.61", "O4 | -1.52 -0.02 -1.34 | -0.05 0.00 -0.05 | 0.02 0.00 | -1.56 -1.61", "O5 | 0.74 1.32 -1.34 | 0.02 0.04 -0.05 | 0.02 0.00 | -1.56 -1.61", "O6 | 0.78 -1.30 -1.35 | 0.03 -0.04 -0.05 | 0.02 0.00 | -1.56 -1.61", "Al1 | 0.00 0.00 -2.67 | 0.00 0.00 0.07 | 0.01 0.00 | 2.59 2.59", "Al2 | 2.40 -1.37 2.22 | 0.00 0.01 -0.01 | 0.00 0.00 | 2.59 2.59", "Al3 | -0.01 2.76 2.22 | -0.01 0.00 -0.01 | 0.00 0.00 | 2.59 2.59", "Al4 | -2.39 -1.39 2.22 | 0.01 -0.01 -0.01 | 0.00 0.00 | 2.59 2.59"]}, "curves_in_HSE06": {"columns": "x | Q in u½Å | the cell's energy in eV above its own minimum, of Ru_Al(0) | of Ru_Al(-1). Brackets mark a point that the curve leaves out, as one charge's electrons are changing their state there or before it, and a dash one that wasn't obtained.", "points": ["-1.90 | -1.94 | 2.602 | 5.691", "-1.40 | -1.43 | 1.402 | 3.890", "-0.92 | -0.94 | 0.602 | 2.487", "-0.45 | -0.46 | 0.141 | 1.412", "0.00 | 0.00 | 0.000 | 0.675", "0.25 | 0.26 | 0.044 | 0.379", "0.50 | 0.51 | 0.175 | 0.169", "0.75 | 0.77 | 0.393 | 0.042", "1.00 | 1.02 | 0.696 | 0.000", "1.46 | 1.49 | 1.469 | 0.140", "1.95 | 1.99 | 2.604 | 0.601", "2.44 | 2.50 | 4.082 | 1.401", "2.97 | 3.03 | (5.849) | 2.599"]}, "repeats": {"HSE06_in_80_sites_at_one_k_point": {"level_above_valence_band_eV": 4.4, "distance_u½Å": 0.95, "relaxation_energies_eV": [1.11, 1.08], "barriers_eV": {"electron": 1.71, "hole": 2.41}, "sum_of_that_cell's_own_two_relaxation_energies_at_those_structures_eV": {"HSE06 in our DFT code": 1.142, "HSE06 in VASP 6.6.1, at 600 eV": 1.143}}}, "host_crystal": {"primitive_cell_Å": ["-4.7596 0.0000 0.0000", "2.3798 -4.1219 0.0000", "-2.3798 1.3740 4.3321"], "supercell_matrix": [[-2, -3, -1], [0, 2, -1], [3, 0, -1]], "nearest_image_Å": 12.7, "means_over_directions_in_r²SCAN": {"optical_permittivity": 3.1, "static_permittivity": 10.1, "mean_longitudinal_optical_phonon_meV": 108}, "masses_of_one_band_and_valley_in_HSE06": {"electron": {"density_of_states": 0.38, "harmonic_mean": 0.38}, "hole": {"density_of_states": 2.1, "harmonic_mean": 0.9}}}, "run_times": ["HSE06 relaxation and search for lower electronic states in our DFT code, 3 runs (190 atoms): 33 to 34 s each on one H200.", "HSE06 in our DFT code: both charges' relaxations, the points of both curves, and the searches for lower electronic states, 2 runs (80 to 190 atoms): 81 to 174 s each on one H200.", "HSE06 relaxation of the perfect supercell, and band edges in the primitive cell, in our DFT code, 2 runs (80 to 190 atoms): 9 to 22 s each on one H200.", "HSE06 electron–phonon couplings with the band edges in our DFT code (190 atoms): 111 s on one H200.", "DD-r²SCAN in our DFT code: both charges' relaxations, the points of both curves, and the searches for lower electronic states (190 atoms): 314 s on one H200.", "DD-r²SCAN relaxation of the perfect supercell, and band edges in the primitive cell, in our DFT code (190 atoms): 14 s on one H200.", "HISS in our DFT code: both charges' relaxations, the points of both curves, and the searches for lower electronic states (190 atoms): 267 s on one H200.", "HISS relaxation of the perfect supercell, and band edges in the primitive cell, in our DFT code (190 atoms): 28 s on one H200.", "r²SCAN in our DFT code: both charges' relaxations, the points of both curves, and the searches for lower electronic states (190 atoms): 561 s on 32 vCPUs (AMD EPYC).", "r²SCAN relaxation of the perfect supercell, and band edges in the primitive cell, in our DFT code (190 atoms): 12 s on 32 vCPUs (AMD EPYC)."]}